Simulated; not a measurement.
{"formula": "Na3V(SO4)3", "space_group": "P-1", "property": "band gap", "method": {"name": "HSE06, without phonons or spin–orbit coupling", "program": "dft", "known_error": "In our tests on seven magnetic oxides of Ti or V, HSE06's gap was 0.9 to 2.2 eV wider than the measured one."}, "notes": ["The least direct gap is taken within one spin.", "Excitations within a partly filled d shell can absorb light far below this gap.", "Coordinates of k are in the reciprocal axes of the conventional cell.", "The remaining notes are on the crystal's structure and ground state.", "r²SCAN+U can choose the wrong magnetic order, or give one to a crystal that really has none.", "With a U, an order of the d orbitals can distort a crystal far more than it really does."], "caution": "The crystal's structure or ground state is in some doubt; see the notes after the results.", "values": {"band_gap_eV": 2.96, "gap_type": "indirect, but nearly direct", "valence_top_at": "zone-boundary point k = (0.5, 0, −0.5)", "conduction_bottom_at": "zone-boundary point k = (0.5, 0, 0)", "least_direct_gap_eV": 2.97, "least_direct_gap_at": "zone-boundary point k = (0.5, 0, −0.5)", "sizes_of_the_largest_moments_within_atomic_spheres_μB": {"V": 1.56}}, "structure": {"cell": {"a": 8.141, "b": 8.339, "c": 8.416, "alpha": 106.9, "beta": 107.84, "gamma": 107.6}, "sites": [["Na", "2i", 0.1288, 0.2676, 0.6489], ["Na", "2i", 0.2565, 0.6437, 0.113], ["Na", "2i", 0.3691, 0.8983, 0.7402], ["V", "1a", 0, 0, 0], ["V", "1h", 0.5, 0.5, 0.5], ["S", "2i", 0.0431, 0.396, 0.2584], ["S", "2i", 0.2525, 0.0406, 0.3955], ["S", "2i", 0.4172, 0.2836, 0.0724], ["O", "2i", 0.0165, 0.758, 0.9235], ["O", "2i", 0.0255, 0.6766, 0.6258], ["O", "2i", 0.0264, 0.4731, 0.7873], ["O", "2i", 0.0631, 0.9947, 0.2495], ["O", "2i", 0.2087, 0.9849, 0.5332], ["O", "2i", 0.2585, 0.4962, 0.3442], ["O", "2i", 0.2756, 0.1185, 0.071], ["O", "2i", 0.3235, 0.3771, 0.9835], ["O", "2i", 0.3566, 0.952, 0.3193], ["O", "2i", 0.3661, 0.2479, 0.4885], ["O", "2i", 0.45, 0.5924, 0.7266], ["O", "2i", 0.471, 0.7861, 0.0123]], "relaxed_in": "r²SCAN+U (U = 1 eV on V)", "starting_structure": "a measured one from the Crystallography Open Database"}, "ground_state": {"method": "r²SCAN+U", "program": "dft", "energy_above_hull_meV_per_atom": 0, "band_gap_eV": 1.32, "magnetic_order": "ferromagnetic", "kind_of_order_is_decided_in_this_method": false}, "notes_on_the_results": {"notes": ["Both edges belong to the majority spin.", "The remaining notes are on the crystal's structure and ground state.", "The crystal's relaxation began in space group R-3 with 38 atoms in the primitive cell, and didn't keep that symmetry.", "The magnetic order is undecided, since the lowest states are too close to rank with confidence.", "The gap depends on the order: in r²SCAN+U and on the same k-points, another state, with opposed spins and no net moment, has a gap that is 0.07 eV wider."]}, "run_times": {"this_property": ["HSE06 single point with band energies (38 atoms, 3×3×3 k-mesh, bands at 7 k-points, spin-polarised): 1.8 min on 32 vCPUs (AMD EPYC)."]}}